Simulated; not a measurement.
{"formula": "KPb2TiBr8", "space_group": "P-1", "property": "effective masses", "method": {"name": "r²SCAN+U+rVV10 without spin–orbit coupling or phonons, as the bare bands' conductivity masses, averaged over each edge's carriers at 300 K", "program": "The DFT code and BoltzTraP2 26.3.1"}, "notes": ["A carrier's mass is the harmonic mean over directions.", "The distance to the next band is the least at one k-point, among the states within 0.1 eV of the edge.", "A density-of-states mass is that of one band with both spins which would hold as many carriers.", "Spin–orbit coupling on its heavy atoms can change the masses markedly.", "The moments are held in their order, which a real crystal may have lost at 300 K. Another order, even of nearly the same energy, can halve or double a heavy mass.", "These masses can depend strongly on the U, and with the same U two codes differed by a quarter in one of our tests. Real carriers in such a crystal may hop as small polarons, which are left out.", "Coordinates of k are in the reciprocal axes of the conventional cell.", "The remaining notes are on the crystal's structure and ground state.", "In our tests on five chlorides and bromides, the gap in r²SCAN with a U was up to 1.5 eV too narrow.", "r²SCAN+U+rVV10 can choose the wrong magnetic order, or give one to a crystal that really has none.", "A U can give moments to a compound with one d electron that really has none, as it does the metal SrVO₃, and VO₂, whose ions really pair.", "With a U, an order of the d orbitals can distort a crystal far more than it really does."], "caution": "Some of these results are doubtful; see the notes after them.", "structure": {"cell": {"a": 6.497, "b": 7.137, "c": 8.523, "alpha": 89.35, "beta": 72.16, "gamma": 83.93}, "sites": [["K", "1a", 0, 0, 0], ["Pb", "2i", 0.3707, 0.5519, 0.2784], ["Ti", "1b", 0, 0, 0.5], ["Br", "2i", 0.1275, 0.2965, 0.6043], ["Br", "2i", 0.2316, 0.7891, 0.6417], ["Br", "2i", 0.2467, 0.4098, 0.0141], ["Br", "2i", 0.3318, 0.9616, 0.2284]], "relaxed_in": "r²SCAN+U+rVV10 (U = 1.4 eV on Ti)", "starting_structure": "a calculated one from the Alexandria database"}, "values": {"electron_mass_mₑ": 4.6, "electron_masses_by_direction_mₑ": {"at 15° from a": 2.8, "at 10° from [011]": 4.4, "at 15° from [11−1]": 14}, "electron_density_of_states_mass_mₑ": 2.5, "effective_density_of_conduction_states_at_300_K_per_cm3": 9.7e+19, "conduction_bottom_at": "zone-boundary point k = (0.5, 0.5, 0.5)", "distance_to_the_next_conduction_band_of_its_spin_eV": 0.04, "distance_to_the_conduction_bottom_of_the_other_spin_eV": 0.49, "hole_mass_mₑ": 7.1, "hole_masses_by_direction_mₑ": {"along b": 3.4, "at 4° from [10−1]": 11, "at 14° from [101]": 28}, "hole_density_of_states_mass_mₑ": 5.8, "effective_density_of_valence_states_at_300_K_per_cm3": 3.5e+20, "valence_top_at": "zone-boundary point k = (0.5, 0.5, 0.5)", "distance_to_the_next_valence_band_of_its_spin_eV": 0.52, "distance_to_the_valence_top_of_the_other_spin_eV": 0.58}, "ground_state": {"method": "r²SCAN+U+rVV10", "program": "dft", "energy_above_hull_meV_per_atom": 48, "magnetic_order": "ferromagnetic", "kind_of_order_is_decided_in_this_method": false}, "notes_on_the_results": {"notes": ["The remaining notes are on the crystal's structure and ground state.", "The crystal's relaxation moved far from the starting structure.", "The crystal's relaxation began in space group P2/m with 12 atoms in the primitive cell, and didn't keep that symmetry.", "The magnetic order is undecided, since the lowest states are too close to rank with confidence.", "The gap depends on the order: in r²SCAN+U+rVV10 and on the same k-points, another state, with opposed spins and no net moment, has a gap that is 0.10 eV wider."], "on_the_method": {"known_error": "We have no test on magnets or on bands as narrow as its electrons' and holes', whose masses depend strongly on the functional and the U, and whose real carriers often hop as small polarons."}}, "run_times": {"this_property": ["r²SCAN+U+rVV10 single point with band energies, 6 runs (12 atoms, 120 k-points, spin-polarised): from 19 s (bands at 284 k-points) to 69 s (bands at 320 k-points) on 16 vCPUs, summing to 4.0 min.", "BoltzTraP2, band interpolation and Boltzmann transport (12 atoms, 4 bands, 423 irreducible k-points): 5 s on 4 vCPUs (Intel Xeon).", "Together these used 65 vCPU-minutes."]}}